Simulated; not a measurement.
{"formula": "KThF5", "space_group": "C2/c", "property": "orbital make-up of the electronic states", "method": {"name": "r²SCAN, with Löwdin's projections of the states", "program": "our DFT code", "known_error": "In our tests on 61 crystals, our DFT code and VASP agreed within 0.05 eV on a centre and 1 point on a share nine times in ten, but another choice of orbitals often changes a share by 10 to 60% of itself, and typically moves a centre by 0.1 eV, or by 0.3 for an early metal's d and 0.7 for a metal's p."}, "notes": ["Our DFT code projects the states on free atoms' orbitals, made orthogonal by Löwdin's method, and our own script averages over energy, so counts and shares are approximate.", "A shell's centre is the mean energy of the middle 80% of its filled states, over all its element's atoms, and its marks are the means around their 10% and 90% points. Its count includes its share of the bonds, so a formally empty shell has one too.", "What a shell has below the lowest energy that is counted, as in the 2s bands of N, O and F, is left out, so its count can be short.", "Energies are from the valence-band top, and states are counted down to −12 eV, or −17 for K 3p. A shell may have gaps between its marks, so its centre is a mean and needn't be a level. Weight in a distant band can pull a mark far out, and the centre too.", "The shares of the highest filled and the lowest empty state are means over any states that are degenerate with them. Those within 0.3 eV can differ, since a flatter band nearby can outweigh that state.", "In reality the 5f states of Th are much changed by spin–orbit coupling and by correlation, which are left out, so their figures are only a rough guide.", "The rest of the states lies in shells that aren't named, such as most elements' outer s, or in no orbital, as between the atoms. Most metals' empty p shells aren't projected on, so their neighbours' counts and shares take in part of that weight.", "The d shell of Th is wide enough to take in part of the neighbours' states, so its weight in the filled states can be too high.", "The f shell of Th is empty in the free atom, so its count is mixed in from other states, and its weight in the filled states depends much on the projection.", "r²SCAN puts the empty f levels of Th too low, so their share of the lowest empty states can be too high.", "These states are calculated without spin–orbit coupling, which would split Th 5f and Th 6d.", "The remaining notes are on the crystal's structure and ground state.", "The gap of a halide in r²SCAN is typically 25 to 35% too narrow, by our tests.", "With spin–orbit coupling a gap in r²SCAN is usually too narrow, so it needn't be nearer the real one than the gap without."], "values": {"filled_shells": {"K 3p": {"electrons_per_atom": 6.0, "centre_eV": -8.99, "lower_mark_eV": -9.0, "upper_mark_eV": -8.9}, "Th 6d": {"electrons_per_atom": 1.1, "centre_eV": -2.29, "lower_mark_eV": -2.9, "upper_mark_eV": -1.1}, "Th 5f": {"electrons_per_atom": 0.6, "centre_eV": -1.31, "lower_mark_eV": -2.4, "upper_mark_eV": -0.5}, "F 2p": {"electrons_per_atom": 5.5, "centre_eV": -1.21, "lower_mark_eV": -2.5, "upper_mark_eV": -0.3}}, "shares_within_0.3_eV_of_the_valence_band_top_percent": {"F 2p": 94, "Th 5f": 1, "the rest": 5}, "shares_within_0.3_eV_of_the_conduction_band_bottom_percent": {"Th 5f": 95, "Th 6d": 2, "F 2p": 2, "the rest": 1}, "shares_of_the_highest_filled_state_percent": {"F 2p": 92, "Th 5f": 1, "the rest": 7}, "shares_of_the_lowest_empty_state_percent": {"Th 5f": 96, "Th 6d": 1, "F 2p": 1, "the rest": 1}}, "structure": {"cell": {"a": 4.555, "b": 16.804, "c": 6.051, "beta": 93.05}, "sites": [["K", "4e", 0, 0.1821, 0.25], ["Th", "4e", 0, 0.4211, 0.25], ["F", "4e", 0, 0.8847, 0.25], ["F", "8f", 0.0125, 0.3207, 0.0111], ["F", "8f", 0.2316, 0.4682, 0.5927]], "relaxed_in": "r²SCAN", "starting_structure": "a calculated one from the Alexandria database"}, "ground_state": {"method": "r²SCAN", "program": "our DFT code", "energy_above_hull_meV_per_atom": 34, "magnetic_order": "none"}, "notes_on_the_results": {"notes": ["The highest energy at which K 3p holds most of the states is −8.89 eV, and the next band begins 5.80 eV above that."]}, "run_times": {"this_property": ["Our DFT code, r²SCAN single point with density of states (14 atoms, 144 k-points, 1,521-point k-mesh for the density of states): 58 s on 16 vCPUs (Intel Xeon)."]}}